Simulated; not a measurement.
{"formula": "Sc2Zn2Al", "space_group": "P4/mbm", "property": "orbital make-up of the electronic states", "method": {"name": "r²SCAN, with Löwdin's projections of the states", "program": "our DFT code", "known_error": "In our tests on 61 crystals, our DFT code and VASP agreed within 0.05 eV on a centre and 1 point on a share nine times in ten, but another choice of orbitals often changes a share by 10 to 60% of itself, and typically moves a centre by 0.1 eV, or by 0.3 for an early metal's d and 0.7 for a metal's p."}, "notes": ["Our DFT code projects the states on free atoms' orbitals, made orthogonal by Löwdin's method, and our own script averages over energy, so counts and shares are approximate.", "A shell's centre is the mean energy of the middle 80% of its filled states, over all its element's atoms, and its marks are the means around their 10% and 90% points. Its count includes its share of the bonds, so a formally empty shell has one too.", "In our tests against measurement (in arXiv:1505.05245 and arXiv:2007.11150), r²SCAN put the d states of Zn and Cd 1.6 to 3.2 eV too high.", "Energies are from the Fermi level, and states are counted down to −17 eV. A shell may have gaps between its marks, so its centre is a mean and needn't be a level. Weight in a distant band can pull a mark far out, and the centre too.", "Densities of states are of both spins, and are converged to about 5%, except beside narrow peaks and in dips. Those at the Fermi level are averaged over about 0.1 eV, so beside a steep edge they take in its tail.", "The rest of the states lies in shells that aren't named, such as most elements' outer s, or in no orbital, as between the atoms. Most metals' empty p shells aren't projected on, so their neighbours' counts and shares take in part of that weight.", "The d shell of Sc is wide enough to take in part of the neighbours' states, so its weight in the filled states and at the Fermi level can be too high."], "structure": {"cell": {"a": 6.735, "c": 4.054}, "sites": [["Sc", "4g", 0.1702, 0.6702, 0], ["Zn", "4h", 0.3704, 0.8704, 0.5], ["Al", "2b", 0, 0, 0.5]], "relaxed_in": "r²SCAN", "starting_structure": "a calculated one from the Alexandria database"}, "values": {"filled_shells": {"Sc 3d": {"electrons_per_atom": 2.0, "centre_eV": -1.33, "lower_mark_eV": -5.0, "upper_mark_eV": -0.2}, "Zn 3d": {"electrons_per_atom": 9.9, "centre_eV": -7.37, "lower_mark_eV": -7.7, "upper_mark_eV": -7.1}, "Al 3p": {"electrons_per_atom": 3.1, "centre_eV": -2.38, "lower_mark_eV": -5.9, "upper_mark_eV": -0.5}}, "states_at_the_fermi_level_per_eV_per_atom": 0.62, "mean_states_per_eV_per_atom_in_ranges_from_the_fermi_level": {"−1.5 to 0 eV": 0.69, "−0.3 to 0 eV": 0.75, "0 to 0.3 eV": 0.54, "0 to 1.5 eV": 0.55}, "shares_at_the_fermi_level_percent": {"Sc 3d": 67, "Al 3p": 13, "Zn 3d": 1, "the rest": 18}, "states_at_the_fermi_level_per_eV_per_atom_of_its_element": {"Sc 3d": 1.04, "Zn 3d": 0.017, "Al 3p": 0.41}}, "ground_state": {"method": "r²SCAN", "program": "our DFT code", "energy_above_hull_meV_per_atom": 35, "magnetic_order": "none"}, "notes_on_the_results": {"notes": ["Within 1.5 eV of the Fermi level the density of states, per eV and atom and averaged over about 0.1 eV, is highest (1.04) at −0.40 eV. It stays above half of that from −1.08 to +0.18 eV. Within 1.5 eV of the Fermi level it is lowest (0.42) at the lower end of that range."]}, "run_times": {"this_property": ["Our DFT code, r²SCAN single point with density of states (10 atoms, 324 k-points, 1,600-point k-mesh for the density of states): 17 s on 16 vCPUs (AMD EPYC)."]}}